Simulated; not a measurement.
{"formula": "TiV3Mo3", "space_group": "P-1", "property": "electric field gradients and quadrupole couplings", "method": {"name": "r²SCAN", "program": "dft", "known_error": "In our tests on 74 crystals, none a known magnet or with a U, 83 quadrupole couplings lay typically 10% from the measured ones, but small ones can be far off, and in four salts with nearly degenerate d orbitals Fe's Mössbauer splittings were mostly 1.6 to 3 times too large."}, "notes": ["The gradients are for atoms at rest. Vzz is the tensor's principal value of largest size. A coupling is the size of eQVzz/h, for the isotope's tabulated quadrupole moment Q (Stone, IAEA, INDC(NDS)-0833, 2021). A site's number counts its element's sites in the structure's order.", "The gradients are those of the magnetic state, whose order, uneven filling of the orbitals or slight distortion can give a site a gradient or an asymmetry that the structure's symmetry forbids. Where it makes a site's atoms differ, the largest is given. An NQR line leaves out the hyperfine field of that order, which would split it.", "The remaining notes are on the crystal's structure and ground state.", "r²SCAN can give a metal moments that are too large, or that the real one lacks, and can choose the wrong order."], "caution": "Some of these results are doubtful; see the notes after them.", "values": {"sites": {"Ti": {"Vzz_1e21_V_per_m2": -0.69, "asymmetry": 0.47, "isotope": "49Ti", "quadrupole_coupling_size_MHz": 4.11, "highest_NQR_line_MHz": 0.861}, "V1": {"Vzz_1e21_V_per_m2": -0.91, "asymmetry": 0.73, "Vzz_axis": "at 83° to its shortest bond (to V)", "isotope": "51V", "quadrupole_coupling_size_MHz": 1.14, "highest_NQR_line_MHz": 0.231}, "V2": {"Vzz_1e21_V_per_m2": -1.34, "asymmetry": 0.04, "Vzz_axis": "at 16° to its shortest bond (to V)", "isotope": "51V", "quadrupole_coupling_size_MHz": 1.69, "highest_NQR_line_MHz": 0.362}, "V3": {"Vzz_1e21_V_per_m2": -0.66, "asymmetry": 0.62, "Vzz_axis": "at 81° to its shortest bond (to V)", "isotope": "51V", "quadrupole_coupling_size_MHz": 0.829, "highest_NQR_line_MHz": 0.17}, "Mo1": {"Vzz_1e21_V_per_m2": -1.89, "asymmetry": 0.69, "isotope": "95Mo", "quadrupole_coupling_size_MHz": 1.0, "highest_NQR_line_MHz": 0.28}, "Mo2": {"Vzz_1e21_V_per_m2": 3.77, "asymmetry": 0.45, "isotope": "95Mo", "quadrupole_coupling_size_MHz": 2.01, "highest_NQR_line_MHz": 0.581}, "Mo3": {"Vzz_1e21_V_per_m2": 2.29, "asymmetry": 0.5, "isotope": "95Mo", "quadrupole_coupling_size_MHz": 1.22, "highest_NQR_line_MHz": 0.35}}}, "structure": {"cell": {"a": 5.313, "b": 6.725, "c": 6.778, "alpha": 118.28, "beta": 97.88, "gamma": 97.42}, "sites": [["Ti", "2i", 0.1811, 0.1439, 0.4331], ["V", "2i", 0.0333, 0.4377, 0.2845], ["V", "2i", 0.1078, 0.3, 0.8704], ["V", "2i", 0.3927, 0.7158, 0.1476], ["Mo", "2i", 0.2446, -0.0005, 0.9951], ["Mo", "2i", 0.3181, 0.8547, 0.5725], ["Mo", "2i", 0.4667, 0.5755, 0.7195]], "relaxed_in": "r²SCAN", "starting_structure": "a calculated one from the Alexandria database"}, "ground_state": {"method": "r²SCAN", "program": "dft", "energy_above_hull_meV_per_atom": 40, "magnetic_order": "antiferromagnetic"}, "notes_on_the_results": {"notes": ["At V3, a coarser mesh of k-points changes the gradient by 6%.", "By Löwdin's projections, V1's d orbitals hold 3.93 electrons, and dxy + dx²−y² − (dxz + dyz)/2 − dz² is +0.01, with z along the axis of Vzz; V2's d orbitals hold 3.92 electrons, and dxy + dx²−y² − (dxz + dyz)/2 − dz² is −0.07, with z along the axis of Vzz; V3's d orbitals hold 3.92 electrons, and dxy + dx²−y² − (dxz + dyz)/2 − dz² is +0.03, with z along the axis of Vzz. These counts move charge from anions to cations, so they compare only between sites with like neighbours, and to about 0.03 electron. A positive imbalance makes Vzz more positive, but uneven p orbitals, which aren't counted, often outweigh it.", "At Ti, Mo1, Mo2 and Mo3, a coarser mesh of k-points may change the gradient by up to a quarter, or by 0.04 × 10²¹ V/m² where it is small."]}, "run_times": {"this_property": ["r²SCAN single point with electric field gradients, 2 runs (28 atoms, spin-polarised): 2.9 min (144 k-points) and 5.7 min (280 k-points) on 16 vCPUs (Intel Xeon).", "r²SCAN single point (28 atoms, 240 k-points, spin-polarised): 4.8 min on 16 vCPUs (AMD EPYC).", "Together these used 3.6 vCPU-hours."]}}